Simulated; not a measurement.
{"formula": "TlLu(CO3)2", "space_group": "C2/c", "property": "lattice thermal conductivity", "of": {"temperature_K": 600}, "method": {"name": "the phonons' Boltzmann equation with three-phonon, four-phonon and isotope scattering, and wave-like tunnelling between branches, on forces from r²SCAN", "program": "The DFT code, phono3py 4.13 and FourPhonon 1.3, with our own scripts for the force constants", "known_error": "In our tests near 300 K, some in PBEsol, crystals that were too anharmonic for this method or had imaginary modes came out at 0.3 to 4 times the measured value."}, "notes": ["The crystal is taken as perfectly ordered, and any mixing of its elements on one kind of site, as in a solid solution, would usually lower the conductivity, and greatly if their masses differ widely.", "Wavevectors q are in the reciprocal axes of the conventional cell.", "The vibrations are calculated without spin–orbit coupling, which can shift them with such heavy atoms.", "The remaining notes are on the crystal's structure and ground state.", "The gap in r²SCAN is typically 20 to 30% too narrow, by our tests.", "With spin–orbit coupling a gap in r²SCAN is usually too narrow, so it needn't be nearer the real one than the gap without."], "caution": "Some of these results are doubtful; see the notes after them.", "values": {"conductivity_W_per_m_K": null}, "structure": {"cell": {"a": 8.698, "b": 9.857, "c": 6.881, "beta": 108.09}, "sites": [["Tl", "4e", 0, 0.1018, 0.25], ["Lu", "4e", 0, 0.6622, 0.25], ["C", "8f", 0.2081, 0.3874, 0.2247], ["O", "8f", 0.094, 0.3302, 0.0827], ["O", "8f", 0.1594, 0.1769, 0.6918], ["O", "8f", 0.1907, 0.4925, 0.7845]], "relaxed_in": "r²SCAN", "starting_structure": "a guess, made by putting other elements into another crystal's structure, and relaxing or resizing it with learned potentials"}, "ground_state": {"method": "r²SCAN", "program": "dft", "energy_above_hull_meV_per_atom": 0, "magnetic_order": "none"}, "notes_on_the_results": {"notes": ["The conductivity isn't settled, since at 600 K the calculated widths of its phonons are on average 34.1% of their frequencies, counting none as over 100%, and we trust this perturbation theory only up to 8%. Without four-phonon scattering, whose calculated rates are unsure once they are so high, the mean width would be 8.4%. The fitted force constants give no imaginary phonon.", "The solution itself came to 0.71 W/(m K), as a mean over directions. That and the figures below may be far off, and count as no values. In our tests, crystals that were too anharmonic mostly came out at 0.4 to 0.9 times their measured conductivities, but CuI at 4 times. The force constants were fitted to the forces in 70 randomly displaced supercells, with Born charges found by perturbation theory with r²SCAN.", "By direction, the solution came to 0.68 W/(m K) along a, 0.83 along b and 0.49 along c, and its principal values are 0.40, 0.83 and 0.91. The lowest lies 25° from c.", "The heat capacity is 2.47 MJ/(m³ K). In displacements as large as classical thermal motion's, the cubic forces are 19% of the harmonic ones. The strongest bonds set that figure, which says little of a loosely held atom. Over all the modes, most of which carry little heat, the phonons' widths are on average 34.1% of their frequencies, and would be 8.4% without four-phonon scattering. Four-phonon collisions make 58% of the scattering of those that carry the heat.", "Half of the heat is carried by phonons below 37 cm⁻¹, and nine tenths below 339, in a spectrum that reaches 1576 and whose widest gap runs from 371 to 667. Half is carried by free paths of over 0.84 nm, in modes that hold 1.4% of the heat capacity. Half is carried by phonons that are faster than 1.5 km/s, and half by those that live longer than 0.89 ps. These medians follow whichever modes still carry the heat, so more scattering can raise them. Those figures are of the mean over directions. In the worst one, half of the heat is carried by modes that hold 1.5% of the heat capacity, and the carriers' velocities have a median component that way of 0.94 km/s, and their lifetimes a median of 0.77 ps. In the best, those are 0.47%, 1.3 km/s and 1.1 ps.", "By frequency, in steps of 100 cm⁻¹ from zero, the shares of the heat are 74, 10, 2, 5, 0, 0, 1 and 3%, with 3% above 800. By branch, counted from the lowest at each wavevector, the first 6 carry 19, 16, 11, 11, 4 and 3%, and the other 54 together 37%.", "These are the 8 modes with the largest shares of the heat on this mesh of 350 wavevectors, each with its number of equivalent wavevectors, its frequency, speed and lifetime, and their joint share: branch 2 at q = (0, 0, 1/7), ×2, 10 cm⁻¹, 1.9 km/s, 8.8 ps, 3.9%; branch 4 at q = (0, 1/5, 1/7), ×4, 34 cm⁻¹, 3.5 km/s, 1.2 ps, 3.1%; branch 4 at q = (0, 1/5, 0), ×2, 32 cm⁻¹, 4.0 km/s, 1.7 ps, 3.0%; branch 1 at q = (0, 0, 1/7), ×2, 9 cm⁻¹, 1.5 km/s, 8.2 ps, 2.2%; branch 2 at q = (1/5, 1/5, −1/7), ×4, 18 cm⁻¹, 1.9 km/s, 2.9 ps, 2.2%; branch 3 at q = (0, 0, 1/7), ×2, 22 cm⁻¹, 2.7 km/s, 2.3 ps, 2.0%; branch 1 at q = (1/5, 0, −1/7), ×2, 16 cm⁻¹, 2.3 km/s, 2.9 ps, 1.9%; branch 1 at q = (1/5, 0, 0), ×2, 10 cm⁻¹, 1.8 km/s, 3.9 ps, 1.6%. The modes nearest Γ also stand for the longer waves that the mesh misses, so their shares, and those of the lowest frequencies, depend on the mesh. The four-phonon rates are sampled at random, so the lifetime and share of a mode that is scattered mostly that way can be far off.", "It would be 35% higher without four-phonon scattering, the same with one isotope of each element, and the same by relaxation times, which treat every collision as resisting the flow. Tunnelling between modes gives 83% of it, or 0.59 W/(m K), which is left out of the shares of the heat above. Our own correction for the longest sound waves, which phono3py's mesh samples poorly, gives 2% of the conductivity. In grains of 100 nm, whose walls scatter every phonon, it is 0.71 W/(m K), or 100% as much. That includes 0.59 W/(m K) of tunnelling, which was calculated again with the walls' scattering added to the modes' widths. Of the heat in those grains, tunnelling aside, half is carried below 39 cm⁻¹ and nine tenths below 343, and the lowest three branches carry 44%. With tunnelling, the conductivity within such a grain is 0.67 W/(m K) along a, 0.82 along b and 0.49 along c. Tunnelling isn't calculated again for the mean values without four-phonon scattering and with one isotope of each element, but is held at 0.59 W/(m K).", "By the fitted force constants, the lowest optical mode at Γ is 30 cm⁻¹, with 82% of its kinetic energy on Tl and 12% on Lu; and the lowest mode of the waves that double the cell, at the zone-boundary point q = (1, 0, 0), is 20 cm⁻¹, moving the atoms mostly along c, with 93% of its kinetic energy on Tl. Under 40 cm⁻¹ the fit can be off by tens of cm⁻¹, and can hide a weak instability. A mode can be low because its atoms are heavy, so these shares needn't show which atom is held most loosely.", "At 600 K its phonons are strongly damped. Heat then also shifts their frequencies, which is left out, and can change the value by a third or more. The widths and the four-phonon share may be too high, and the conductivity too low, since the crystal has stiff bonds, with phonons up to 1576 cm⁻¹, and where such bonds swing, as in a molecular ion, this method can overstate four-phonon scattering.", "A separate calculation of its harmonic spectrum, by frozen waves, found no imaginary mode at its own wavevectors."]}, "run_times": {"this_property": ["Drawing of randomly displaced supercells: 2 s on 4 vCPUs (AMD EPYC).", "r²SCAN single point, 62 runs: from 7 s (80 atoms, 4 k-points) to 35 s (100 atoms, 4 k-points) on 16 vCPUs, summing to 17 min.", "r²SCAN single point, 12 runs (60 atoms, 4 k-points): 33 to 41 s each on 4 vCPUs (Intel Xeon), summing to 7.6 min.", "r²SCAN DFPT permittivity and Born charges with their ground state (20 atoms, 45 k-points, further k-points of its own for the field's response): 11 s on 16 vCPUs (AMD EPYC).", "phono3py and FourPhonon, phonon Boltzmann transport with three-phonon scattering and randomly sampled four-phonon processes, after a fit of force constants to given forces (20 atoms, 350 three-phonon q-points): 6.6 min on 16 vCPUs (AMD EPYC).", "Together these used 6.8 vCPU-hours."]}}